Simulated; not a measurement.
{"formula": "Li8PdO6", "space_group": "R-3", "property": "relaxed structure and formation energy", "method": {"name": "r²SCAN", "program": "dft", "known_error": "On oxides and halides in our tests, it missed measured formation enthalpies by 0.07 eV per atom and volumes by 1% on average. Its competing phases and elements may have used any of our builds. Put on one zero, their energies agreed within 0.13 meV per atom in nine of ten, but about one magnetic run in fifty ended in another state."}, "notes": ["A learned potential took the relaxation's first steps, and DFT finished it. No distortion of lower symmetry was looked for, except any that an order of spins or orbitals brings, so the crystal may be unstable against one.", "The hull is built from a list of measured and predicted phases of these elements, in the same method. Most of those were relaxed by a learned potential and then loosely by DFT, which in a few left the potential's cell as it was.", "In our tests the cohesive energies of 22 transition metals missed by 0.4 eV per atom on average, and a compound carries its elements' errors in proportion.", "A label such as Li1 counts that element's sites, in the structure's order.", "The formation energy is relative to bcc Li, fcc Pd (ferromagnetic in r²SCAN, unlike the real metal; the moments lower that metal by about 10 meV per Pd atom) and O₂ molecules.", "Our list of phases has no other structure of this formula, so none was compared.", "In our tests on compounds of Rh, Ir, Pd, Pt or Au with oxygen or a halogen, the gap in r²SCAN was typically 30 to 50% narrower than HSE06's, which may itself be too wide."], "structure": {"cell": {"a": 5.381, "c": 14.883}, "sites": [["Li", "6c", 0, 0, 0.342], ["Li", "18f", 0.0161, 0.3158, 0.2162], ["Pd", "3a", 0, 0, 0], ["O", "18f", 0.0123, 0.3159, 0.0799]], "relaxed_in": "r²SCAN", "before_relaxation": {"source": "a calculated one, made by putting other elements into a structure from the Materials Project or the Crystallography Open Database and relaxing it with the learned potential PET-OMat", "space_group": "R-3", "cell": {"a": 5.449, "c": 15.061}, "sites": [["Li", "6c", 0, 0, 0.3438], ["Li", "18f", 0.0148, 0.3132, 0.2165], ["Pd", "3a", 0, 0, 0], ["O", "18f", 0.0151, 0.3165, 0.08]]}}, "values": {"formation_energy_eV_per_atom": -1.763, "energy_above_hull_meV_per_atom": 4, "cohesive_energy_eV_per_atom": 4.01, "band_gap_eV": 2.14, "gap_is_direct": true, "least_direct_gap_eV": 2.14, "density_g_per_cm3": 3.44, "volume_Å3_per_atom": 8.29, "magnetic_order": "none", "dimensions_of_bonding": 3, "is_polar": false, "nearest_neighbours_Å": {"Li–O": 1.88, "Pd–O": 2.05}, "neighbours": {"Li1": "6 O (3 at 2.10 and 3 at 2.32 Å) [LiO₆ octahedron, uneven bonds, angles 82 to 97°]", "Li2": "4 O (2 at 1.88, 1 at 1.91 and 1 at 2.03 Å) [LiO₄ tetrahedron, angles 99 to 123°]", "Pd": "6 O at 2.05 Å [PdO₆ octahedron]", "O": "6 Li at 1.88 to 2.32 Å and 1 Pd at 2.05 Å"}, "shortest_distances_of_other_pairs_Å": {"Li–Li": 2.33, "Li–Pd": 2.6}, "lowest_mixture_of_other_formulas": [{"formula": "Li2O", "space_group": "Fm-3m", "share_of_atoms": 0.6, "formation_energy_eV_per_atom": -1.982, "structure_is_from": "the Materials Project"}, {"formula": "Li2PdO3", "space_group": "C2/m", "share_of_atoms": 0.4, "formation_energy_eV_per_atom": -1.443, "structure_is_from": "the Materials Project"}], "energy_above_that_mixture_meV_per_atom": 4}, "notes_on_the_results": {"notes": ["Through its 6 O, Li1 shares edges with 9 Li and 3 Pd, and corners with 12 Li (Li–O–Li 120 to 162°). Through its 4 O, Li2 shares edges with 5 Li and 1 Pd, and corners with 10 Li (Li–O–Li 100 to 162°) and 2 Pd. Through its 6 O, Pd shares edges with 12 Li, and corners with 12 Li.", "The relaxed crystal is itself among the listed phases, one built by analogy with a form of Li₈PtO₆.", "No moments survive from a start with parallel spins.", "The band gap is direct, at the zone-boundary point k = (0, 0.5, 1). Here k is in the reciprocal axes of the conventional cell."]}, "run_times": {"relaxation_and_ground_state": ["The learned potential PET-MAD, first guess at the structure, which DFT may not use (15 atoms): 11 s on 4 vCPUs (Intel Xeon).", "r²SCAN single point, 2 runs (15 atoms): 6 s (98 k-points, spin-polarised) and 11 s (7×7×7 k-mesh) on 4 vCPUs (AMD EPYC).", "r²SCAN relaxation (15 atoms, 98 k-points, 5 steps): 8 s on 4 vCPUs (AMD EPYC).", "r²SCAN single point with band energies, 2 runs (15 atoms, 98 k-points): 7 s (bands at 9 k-points) and 10 s (bands at 89 k-points) on 4 vCPUs (AMD EPYC).", "Together these used 3.5 vCPU-minutes."]}}